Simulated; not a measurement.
{"series": "the O 1s line of O that is bonded to two Hf and two W at an interface, from that of the orthorhombic Hf₀.₅Zr₀.₅O₂ there, by the stack", "what_changes": "the stack, and the atom's own place and strain", "about": "These values are gathered from the members' own records, and the series may have further members that aren't given here. A pair of members is compared in the methods that have both. The methods disagree on it if two put it in opposite orders, each by more than any stated margin, and it's otherwise too close to tell if one is within that margin. Signs are counted likewise. A percentage is null where the mean size is within the margin. Agreement between methods doesn't show that they're right.", "quantities": [{"quantity": "its shift, in eV", "methods_and_checks": ["XPS binding energies by ΔSCF in VASP 6.6.1, with plane waves to 420 eV and PAW potentials, in the meta-GGA r²SCAN, the meta-GGA LAK and the GGA PBEsol, each self-consistent. A binding energy is the total energy with one core electron taken from one atom, less the ground state's, with the atoms held. The valence electrons relax about the hole. The hole is spherical and has no spin, and the other core electrons are frozen, so there are no multiplets, spin–orbit splittings, satellites or widths. The structures were relaxed beforehand in our DFT code's r²SCAN. The runs have the one k-point (¼, ¼, 0), 0.2 eV of Gaussian smearing and no spin. The electron goes to the Fermi level, so the cell stays neutral. The hole's periodic images are removed by this study's own model of a Gaussian charge between grounded plates, with the oxide's calculated optical permittivity. The metal's electrons screen the hole, partly on its own atom, whose gain is counted in the bands within about 1 eV of the Fermi level. Holes are made only in the metal and within about 5.5 Å of it, since in so small a cell a further one and its images can pull the oxide's conduction band down to the Fermi level. Each binding energy is calculated as a difference from the same line in a gas, and put on an absolute scale by the measured O 1s at 539.9 eV in H₂O (as given in Huang, J. Chem. Theory Comput., 20, 7990, 2024). A shift uses no measured value. Against measurements, this study's HSE06 values (r²SCAN's at metals) were off on average by 0.32 eV (28.4%) in 55 shifts of atoms at interfaces or defects (with the right sign in 50 of the 51 of 0.3 eV or more), 0.33 eV (12.1%) in 16 shifts between layers (with the right sign in 16 of the 16 of 0.3 eV or more) and 0.42 eV (42% of a typical shift of 1 eV) in 38 lines counted from another element's or from a metal's Fermi level. Our marks are 25% with nine right signs in ten for each of the first two groups, and 0.5 eV for the third. By those, the first misses. Without GeO₂'s values, whose miss led us to change Ge's PAW file, the first group was 0.29 eV (26.6%) off, and the first misses. 49 more measured values have no calculated one. A measured peak's assignment to a bonding is itself often inferred, and some were measured on another shell, as Ga's and Ge's 3d. Of the shifts in the first two groups, O's 12 were 0.50 eV (32.1%) off. As a test of the frozen core, HSE06's shifts between gas molecules were set against all-electron ΔSCF in PySCF: O 1s was, on average over 15 shifts, 0.02 eV (1%) off. Each value is one atom's, in one small model, and atoms of one bonding differ by a few tenths of an eV in a glass. The core is frozen but for the hole."], "members": [{"member": "O254 in a stack of orthorhombic Hf₀.₅Zr₀.₅O₂ between W(001) electrodes with 6.0 more O per nm², 1.6 Å into the orthorhombic Hf₀.₅Zr₀.₅O₂ from the electrode's outer plane at interface 2", "note": "At a gate the oxide's mean line has the screening of up to three holes, which the metal screens unevenly, so it's uncertain by a few tenths of an eV.", "r²SCAN": -0.54, "LAK": -0.58, "PBEsol": -0.4}, {"member": "O88 in a stack of orthorhombic Hf₀.₅Zr₀.₅O₂ between W(001) electrodes, 1.5 Å into the orthorhombic Hf₀.₅Zr₀.₅O₂ from the electrode's outer plane at interface 1", "note": "At interface 2 the electrode has drawn O outwards, so that the oxide's outer layers there are rebuilt and have O vacancies of their own. At a gate the oxide's mean line has the screening of up to three holes, which the metal screens unevenly, so it's uncertain by a few tenths of an eV.", "r²SCAN": 0.06, "LAK": -0.01, "PBEsol": 0.22}], "agreement": {"margin": 0.1, "all methods": {"on_each_member's_sign": {"agree": 1, "disagree": 0, "too_close_to_tell": 1}, "on_each_pair's_order": {"agree": 1, "disagree": 0}}, "LAK against r²SCAN": {"on_each_member's_sign": {"agree": 1, "disagree": 0, "too_close_to_tell": 1}, "on_each_pair's_order": {"agree": 1, "disagree": 0}, "mean_difference": -0.055, "mean_absolute_difference_as_percent_of_the_mean_size": 18.3, "mean_absolute_difference_in_changes_between_members_as_percent_of_their_mean_size": 5.0}, "PBEsol against r²SCAN": {"on_each_member's_sign": {"agree": 1, "disagree": 0, "too_close_to_tell": 1}, "on_each_pair's_order": {"agree": 1, "disagree": 0}, "mean_difference": 0.15, "mean_absolute_difference_as_percent_of_the_mean_size": 50.0, "mean_absolute_difference_in_changes_between_members_as_percent_of_their_mean_size": 3.3}}}]}